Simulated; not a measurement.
{"formula": "Ni6Ge2B", "space_group": "P-62m", "property": "relaxed structure and formation energy", "method": {"name": "r²SCAN", "program": "dft", "known_error": "On alloys and other crystals with few anions or none in our tests, it missed measured formation enthalpies by 0.05 eV per atom and volumes by 1.5% on average. Its competing phases and elements may have used one too. Put on one zero, their energies agreed within 0.13 meV per atom in nine of ten, but about one magnetic run in fifty ended in another state."}, "notes": ["A learned potential took the relaxation's first steps, and DFT finished it. No distortion of lower symmetry was looked for, except any that an order of spins or orbitals brings, so the crystal may be unstable against one.", "The hull is built from a list of measured and predicted phases of these elements, in the same method. Most of those were relaxed by a learned potential and then loosely by DFT, which in a few left the potential's cell as it was.", "In our tests the cohesive energies of 22 transition metals missed by 0.4 eV per atom on average, and a compound carries its elements' errors in proportion.", "The states at the Fermi level are averaged over about 0.1 eV.", "A label such as Ni1 counts that element's sites, in the structure's order.", "The formation energy is relative to ferromagnetic fcc Ni, diamond Ge and α-rhombohedral B.", "Our list of phases has no other structure of this formula, so none was compared.", "The relaxed crystal is itself among the listed phases, one from the Materials Project."], "values": {"formation_energy_eV_per_atom": -0.281, "energy_above_hull_meV_per_atom": 0, "cohesive_energy_eV_per_atom": 4.93, "band_gap_eV": 0.0, "states_at_fermi_level_per_eV_per_atom": 0.48, "unenhanced_sommerfeld_coefficient_mJ_per_K2_per_mol_of_atoms": 1.13, "density_g_per_cm3": 8.82, "volume_Å3_per_atom": 10.64, "magnetic_order": "none", "dimensions_of_bonding": 3, "is_polar": false, "nearest_neighbours_Å": {"Ni–B": 2.07, "Ni–Ge": 2.39}, "neighbours": {"Ni1": "2 B at 2.07 Å (91° apart), 2 Ge at 2.39 Å and 8 Ni (6 at 2.52 and 2 at 2.76 Å)", "Ni2": "1 B at 2.34 Å, 4 Ge at 2.41 Å and 6 Ni (4 at 2.52 and 2 at 2.76 Å)", "Ge": "9 Ni (3 at 2.39 and 6 at 2.41 Å)", "B": "9 Ni (6 at 2.07 and 3 at 2.34 Å) [BNi₉ tricapped trigonal prism]"}, "shortest_distances_of_other_pairs_Å": {"Ge–Ge": 2.94}, "lowest_mixture_of_other_formulas": [{"formula": "Ni8Ge2B3", "space_group": "Pmmn", "share_of_atoms": 0.481, "formation_energy_eV_per_atom": -0.302, "structure_is_from": "the Materials Project"}, {"formula": "Ni3Ge", "space_group": "Pm-3m", "share_of_atoms": 0.37, "formation_energy_eV_per_atom": -0.244, "structure_is_from": "the Materials Project"}, {"formula": "Ni5Ge3", "space_group": "C2/c", "share_of_atoms": 0.148, "formation_energy_eV_per_atom": -0.27, "structure_is_from": "the Materials Project"}], "energy_above_that_mixture_meV_per_atom": -5}, "structure": {"cell": {"a": 6.13, "c": 2.942}, "sites": [["Ni", "3f", 0.2374, 0, 0], ["Ni", "3g", 0.6188, 0, 0.5], ["Ge", "2c", "1/3", "2/3", 0], ["B", "1b", 0, 0, 0.5]], "relaxed_in": "r²SCAN", "before_relaxation": {"source": "a calculated one from the Materials Project", "space_group": "P-62m", "cell": {"a": 6.141, "c": 2.93}, "sites": [["Ni", "3f", 0.2372, 0, 0], ["Ni", "3g", 0.6185, 0, 0.5], ["Ge", "2c", "1/3", "2/3", 0], ["B", "1b", 0, 0, 0.5]]}}, "notes_on_the_results": {"notes": ["No lower state came from starting with parallel spins."]}, "run_times": {"relaxation_and_ground_state": ["The learned potential PET-OMat, first guess at the structure, which DFT may not use (9 atoms): 11 s on 4 vCPUs (Intel Xeon).", "r²SCAN single point, 3 runs (9 atoms): from 6 s (128 k-points, spin-polarised) to 12 s (1,088 k-points) on 4 vCPUs (AMD EPYC 9R45), summing to 24 s.", "r²SCAN single point, 2 runs (9 atoms, 432 k-points, spin-polarised, light settings): 5 to 7 s each on 16 vCPUs.", "r²SCAN relaxation (9 atoms, 468 k-points, 8 steps): 6 s on 16 vCPUs (AMD EPYC).", "r²SCAN single point with band energies (9 atoms, 637 k-points, bands at 212 k-points): 47 s on 4 vCPUs (Intel Xeon Platinum 8488C).", "Together these used 10 vCPU-minutes."]}}